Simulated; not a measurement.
{"formula": "CaAuF4", "space_group": "I4/mcm", "property": "altermagnetism and spin splitting", "method": {"name": "r²SCAN", "program": "dft", "known_error": "Its classing of a given order agreed with a second analysis for all 137 antiferromagnets in our tests, so it is as sure as the calculated order and structure."}, "notes": ["In the calculated order, spins are opposed in all of the Au–Au pairs at 3.91 Å and in none at 5.52 Å. The real crystal's pattern can be another.", "The values leave out spin–orbit coupling.", "The remaining notes are on the crystal's structure and ground state.", "With spin–orbit coupling a gap in r²SCAN is usually too narrow, so it needn't be nearer the real one than the gap without.", "r²SCAN can choose the wrong magnetic order, or give one to a crystal that really has none."], "caution": "The crystal's structure or ground state is in some doubt; see the notes after the results.", "values": {"is_altermagnet": false, "largest_spin_moment_within_a_sphere_μB": 0.59, "best_other_order_less_best_altermagnet_meV_per_magnetic_atom": -6.9}, "structure": {"cell": {"a": 5.525, "c": 11.099}, "sites": [["Ca", "4a", 0, 0, 0.25], ["Au", "4d", 0, 0.5, 0], ["F", "16l", 0.1859, 0.6859, 0.1388]], "relaxed_in": "r²SCAN", "starting_structure": "a calculated one from the Alexandria database"}, "ground_state": {"method": "r²SCAN", "program": "dft", "energy_above_hull_meV_per_atom": 63, "magnetic_order": "antiferromagnetic"}, "notes_on_the_results": {"notes": ["It isn't an altermagnet, since a translation takes one spin's atoms to the other's, which makes the two spins' bands the same at every k-point. Of the orders that were searched, the best altermagnet lies 6.9 meV per Au higher. That compares the best order of each sort on the structure and k-points of the search's rougher runs, and so leaves out what each gains by relaxing.", "The remaining notes are on the crystal's structure and ground state.", "Without a U, the gap in r²SCAN of a compound with moments on an open d shell can be several times too narrow."]}}